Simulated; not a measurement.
{"material": "amorphous Sc₀.₆Zr₀.₄O₁.₇ on 4H-SiC", "family": "amorphous insulators on GaN and silicon carbide", "design": {"channel": "4H-SiC", "host": "Sc", "guest": "Zr", "share": 0.4, "nitrogen": 0}, "what": "one periodic stack of amorphous Sc₀.₆Zr₀.₄O₁.₇ and 4H-SiC(0001), with two interfaces", "formula": "Sc22Zr15C120H24O75Si120", "method": "Quenched from the melt with the learned potential PET-MAD, and partly relaxed in r²SCAN with the channel's inner planes held. The barriers use this stack's line-up, HSE06 edges for the channel, and dielectric-dependent PBE0 edges for the vibrating glass. The channel is two mirrored halves, whose backs are capped with hydrogen and face each other across a gap.", "check_against_measurements": {"summary": "Barriers for holes were compared with 18 photoemission values from three groups, mostly of simple oxides on GaN. A change of insulator within one group's values was 0.63 eV off, against 1.03 eV for predicting no change, but among the metal oxides alone it was hardly better than predicting no change. Barriers for electrons failed the same check (1.6 eV off, no better than no change), and oxynitrides, the interface's own dipole and the other properties are unchecked.", "properties": {"barrier for holes": {"bar": "missed, with an error in a change of 0.63 eV, where 0.5 was allowed and predicting no change gives 1.03", "least_change_taken_as_resolved": "0.65 eV"}}, "failed": {"barrier for electrons": "an error in a change of 1.63 eV, against a bar of 0.50 and 1.60 for predicting no change"}}, "known_limit": "Against 12 measured cases on GaN and SiC, ten of this method's conduction edges were within about 0.8 eV, as often high as low. MgO's was about 3 eV too low, and that of an oxide of Al and Ti 1.5 eV too high. So a change in the barrier for electrons between insulators was no better than predicting none.", "caveats": ["By our own rule, a cell is partly crystallised if its cations' strongest Bragg peak is over half a perfect crystal's. Glassy ones have 0.15 to 0.4 of it, and some lie between.", "The hybrid's gaps of these glasses can miss those of real films by about 2 eV either way. Silica's is 9.9 eV against a measured 8.9 (Afanas'ev and Stesmans, 2000), and MgO's barriers on GaN are 2.3 eV for holes and 0.1 for electrons, against a measured 1.2 and 2.8 (Supardan and colleagues, 2019)."], "quench_ps": 13.8, "partly_crystallised": false, "strongest_bragg_peak_of_the_cations": 0.415, "barriers_ev": {"electrons": 0.183, "holes": 2.316}, "r2scan_gap_at_one_k_point_ev": 2.741, "largest_force_left_ev_angstrom": 0.109, "structure_from_learned_potential": {"lattice_angstrom": [[9.228, 5.328, 0.0], [-9.228, 5.328, 0.0], [0.0, 0.0, 43.688]], "sites_fractional": [["Si", 0.0006, 0.5066, 0.6282], ["Si", 0.1725, 0.8421, 0.6292], ["Si", 0.0, 0.0061, 0.6281], ["Si", 0.1654, 0.3396, 0.6281], ["Si", 0.3371, 0.6768, 0.6288], ["Si", 0.3329, 0.173, 0.6282], ["Si", 0.5015, 0.5064, 0.6277], ["Si", 0.6676, 0.8375, 0.6278], ["Si", 0.5038, 0.0075, 0.6261], ["Si", 0.6658, 0.3377, 0.6266], ["Si", 0.8341, 0.6699, 0.6281], ["Si", 0.8325, 0.1701, 0.6265], ["C", 0.1693, 0.6739, 0.6142], ["C", 0.3352, 0.0071, 0.6134], ["C", 0.1664, 0.1725, 0.6136], ["C", 0.3335, 0.5065, 0.6142], ["C", 0.5017, 0.8384, 0.6129], ["C", 0.4983, 0.3381, 0.6133], ["C", 0.6682, 0.6706, 0.6133], ["C", 0.8339, 0.0033, 0.6132], ["C", 0.6684, 0.1719, 0.612], ["C", 0.8343, 0.5046, 0.6131], ["C", 0.0029, 0.8387, 0.6148], ["C", 0.0001, 0.3384, 0.6133], ["Si", 0.1673, 0.6683, 0.5703], ["Si", 0.3333, 0.0011, 0.5699], ["Si", 0.1665, 0.1678, 0.57], ["Si", 0.3331, 0.5012, 0.5702], ["Si", 0.5, 0.8337, 0.5698], ["Si", 0.4993, 0.334, 0.5699], ["Si", 0.6669, 0.6671, 0.5699], ["Si", 0.8334, 0.0003, 0.5698], ["Si", 0.667, 0.1674, 0.5693], ["Si", 0.8336, 0.5008, 0.5699], ["Si", 0.0007, 0.8342, 0.5705], ["Si", 0.0001, 0.3343, 0.5699], ["C", 0.1667, 0.5, 0.5554], ["C", 0.3333, 0.8333, 0.5554], ["C", 0.1667, 1.0, 0.5554], ["C", 0.3333, 0.3333, 0.5554], ["C", 0.5, 0.6667, 0.5554], ["C", 0.5, 0.1667, 0.5554], ["C", 0.6667, 0.5, 0.5554], ["C", 0.8333, 0.8333, 0.5554], ["C", 0.6667, 1.0, 0.5554], ["C", 0.8333, 0.3333, 0.5554], ["C", 0.0, 0.6667, 0.5554], ["C", 0.0, 0.1667, 0.5554], ["Si", 0.1667, 0.5, 0.512], ["Si", 0.3333, 0.8333, 0.512], ["Si", 0.1667, 1.0, 0.512], ["Si", 0.3333, 0.3333, 0.512], ["Si", 0.5, 0.6667, 0.512], ["Si", 0.5, 0.1667, 0.512], ["Si", 0.6667, 0.5, 0.512], ["Si", 0.8333, 0.8333, 0.512], ["Si", 0.6667, 1.0, 0.512], ["Si", 0.8333, 0.3333, 0.512], ["Si", 0.0, 0.6667, 0.512], ["Si", 0.0, 0.1667, 0.512], ["C", 0.1667, 0.6667, 0.4976], ["C", 0.3333, 0.0, 0.4976], ["C", 0.1667, 0.1667, 0.4976], ["C", 0.3333, 0.5, 0.4976], ["C", 0.5, 0.8333, 0.4976], ["C", 0.5, 0.3333, 0.4976], ["C", 0.6667, 0.6667, 0.4976], ["C", 0.8333, 0.0, 0.4976], ["C", 0.6667, 0.1667, 0.4976], ["C", 0.8333, 0.5, 0.4976], ["C", 0.0, 0.8333, 0.4976], ["C", 0.0, 0.3333, 0.4976], ["Si", 0.1667, 0.6667, 0.4544], ["Si", 0.3333, 0.0, 0.4544], ["Si", 0.1667, 0.1667, 0.4544], ["Si", 0.3333, 0.5, 0.4544], ["Si", 0.5, 0.8333, 0.4544], ["Si", 0.5, 0.3333, 0.4544], ["Si", 0.6667, 0.6667, 0.4544], ["Si", 0.8333, 0.0, 0.4544], ["Si", 0.6667, 0.1667, 0.4544], ["Si", 0.8333, 0.5, 0.4544], ["Si", 0.0, 0.8333, 0.4544], ["Si", 0.0, 0.3333, 0.4544], ["C", 1.0, 0.5, 0.4401], ["C", 0.1667, 0.8333, 0.4401], ["C", 0.0, 0.0, 0.4401], ["C", 0.1667, 0.3333, 0.4401], ["C", 0.3333, 0.6667, 0.4401], ["C", 0.3333, 0.1667, 0.4401], ["C", 0.5, 0.5, 0.4401], ["C", 0.6667, 0.8333, 0.4401], ["C", 0.5, 1.0, 0.4401], ["C", 0.6667, 0.3333, 0.4401], ["C", 0.8333, 0.6667, 0.4401], ["C", 0.8333, 0.1667, 0.4401], ["Si", 1.0, 0.5, 0.3967], ["Si", 0.1667, 0.8333, 0.3967], ["Si", 0.0, 0.0, 0.3967], ["Si", 0.1667, 0.3333, 0.3967], ["Si", 0.3333, 0.6667, 0.3967], ["Si", 0.3333, 0.1667, 0.3967], ["Si", 0.5, 0.5, 0.3967], ["Si", 0.6667, 0.8333, 0.3967], ["Si", 0.5, 1.0, 0.3967], ["Si", 0.6667, 0.3333, 0.3967], ["Si", 0.8333, 0.6667, 0.3967], ["Si", 0.8333, 0.1667, 0.3967], ["C", 0.1667, 0.6667, 0.3823], ["C", 0.3333, 0.0, 0.3823], ["C", 0.1667, 0.1667, 0.3823], ["C", 0.3333, 0.5, 0.3823], ["C", 0.5, 0.8333, 0.3823], ["C", 0.5, 0.3333, 0.3823], ["C", 0.6667, 0.6667, 0.3823], ["C", 0.8333, 0.0, 0.3823], ["C", 0.6667, 0.1667, 0.3823], ["C", 0.8333, 0.5, 0.3823], ["C", 0.0, 0.8333, 0.3823], ["C", 0.0, 0.3333, 0.3823], ["H", 0.1667, 0.6667, 0.3578], ["H", 0.3333, 0.0, 0.3578], ["H", 0.1667, 0.1667, 0.3578], ["H", 0.3333, 0.5, 0.3578], ["H", 0.5, 0.8333, 0.3578], ["H", 0.5, 0.3333, 0.3578], ["H", 0.6667, 0.6667, 0.3578], ["H", 0.8333, 0.0, 0.3578], ["H", 0.6667, 0.1667, 0.3578], ["H", 0.8333, 0.5, 0.3578], ["H", 0.0, 0.8333, 0.3578], ["H", 0.0, 0.3333, 0.3578], ["Si", 0.9968, 0.4931, 0.0006], ["Si", 0.1628, 0.8268, 0.9999], ["Si", 0.0004, 0.9978, 0.9994], ["Si", 0.1641, 0.3312, 0.0001], ["Si", 0.3295, 0.6663, 0.0002], ["Si", 0.3351, 0.168, 0.9983], ["Si", 0.4974, 0.4985, 0.9983], ["Si", 0.6616, 0.8309, 0.9991], ["Si", 0.5002, 0.004, 0.0004], ["Si", 0.6671, 0.3343, 0.9998], ["Si", 0.8302, 0.6663, 0.9992], ["Si", 0.8318, 0.1651, 0.9997], ["C", 0.1635, 0.6628, 0.0149], ["C", 0.3302, 0.9989, 0.0132], ["C", 0.1674, 0.1661, 0.0136], ["C", 0.3319, 0.4994, 0.0133], ["C", 0.4973, 0.8342, 0.014], ["C", 0.4993, 0.334, 0.0137], ["C", 0.6629, 0.6647, 0.0135], ["C", 0.8312, 0.9968, 0.0133], ["C", 0.6668, 0.1677, 0.0146], ["C", 0.8326, 0.5007, 0.0138], ["C", 0.9982, 0.8308, 0.0143], ["C", 0.9987, 0.329, 0.0151], ["Si", 0.1661, 0.6661, 0.0578], ["Si", 0.3326, 1.0, 0.0571], ["Si", 0.167, 0.1665, 0.0572], ["Si", 0.3333, 0.4999, 0.0572], ["Si", 0.4997, 0.8336, 0.0574], ["Si", 0.4997, 0.3336, 0.0572], ["Si", 0.666, 0.6661, 0.0571], ["Si", 0.8329, 0.9993, 0.0571], ["Si", 0.6668, 0.167, 0.0576], ["Si", 0.8331, 0.5003, 0.0573], ["Si", 0.9996, 0.8327, 0.0574], ["Si", 1.0, 0.3324, 0.0579], ["C", 0.1667, 0.5, 0.0719], ["C", 0.3333, 0.8333, 0.0719], ["C", 0.1667, 1.0, 0.0719], ["C", 0.3333, 0.3333, 0.0719], ["C", 0.5, 0.6667, 0.0719], ["C", 0.5, 0.1667, 0.0719], ["C", 0.6667, 0.5, 0.0719], ["C", 0.8333, 0.8333, 0.0719], ["C", 0.6667, 1.0, 0.0719], ["C", 0.8333, 0.3333, 0.0719], ["C", 0.0, 0.6667, 0.0719], ["C", 0.0, 0.1667, 0.0719], ["Si", 0.1667, 0.5, 0.1153], ["Si", 0.3333, 0.8333, 0.1153], ["Si", 0.1667, 1.0, 0.1153], ["Si", 0.3333, 0.3333, 0.1153], ["Si", 0.5, 0.6667, 0.1153], ["Si", 0.5, 0.1667, 0.1153], ["Si", 0.6667, 0.5, 0.1153], ["Si", 0.8333, 0.8333, 0.1153], ["Si", 0.6667, 1.0, 0.1153], ["Si", 0.8333, 0.3333, 0.1153], ["Si", 0.0, 0.6667, 0.1153], ["Si", 0.0, 0.1667, 0.1153], ["C", 0.1667, 0.6667, 0.1297], ["C", 0.3333, 0.0, 0.1297], ["C", 0.1667, 0.1667, 0.1297], ["C", 0.3333, 0.5, 0.1297], ["C", 0.5, 0.8333, 0.1297], ["C", 0.5, 0.3333, 0.1297], ["C", 0.6667, 0.6667, 0.1297], ["C", 0.8333, 0.0, 0.1297], ["C", 0.6667, 0.1667, 0.1297], ["C", 0.8333, 0.5, 0.1297], ["C", 0.0, 0.8333, 0.1297], ["C", 0.0, 0.3333, 0.1297], ["Si", 0.1667, 0.6667, 0.1729], ["Si", 0.3333, 0.0, 0.1729], ["Si", 0.1667, 0.1667, 0.1729], ["Si", 0.3333, 0.5, 0.1729], ["Si", 0.5, 0.8333, 0.1729], ["Si", 0.5, 0.3333, 0.1729], ["Si", 0.6667, 0.6667, 0.1729], ["Si", 0.8333, 0.0, 0.1729], ["Si", 0.6667, 0.1667, 0.1729], ["Si", 0.8333, 0.5, 0.1729], ["Si", 0.0, 0.8333, 0.1729], ["Si", 0.0, 0.3333, 0.1729], ["C", 1.0, 0.5, 0.1872], ["C", 0.1667, 0.8333, 0.1872], ["C", 0.0, 0.0, 0.1872], ["C", 0.1667, 0.3333, 0.1872], ["C", 0.3333, 0.6667, 0.1872], ["C", 0.3333, 0.1667, 0.1872], ["C", 0.5, 0.5, 0.1872], ["C", 0.6667, 0.8333, 0.1872], ["C", 0.5, 1.0, 0.1872], ["C", 0.6667, 0.3333, 0.1872], ["C", 0.8333, 0.6667, 0.1872], ["C", 0.8333, 0.1667, 0.1872], ["Si", 1.0, 0.5, 0.2305], ["Si", 0.1667, 0.8333, 0.2305], ["Si", 0.0, 0.0, 0.2305], ["Si", 0.1667, 0.3333, 0.2305], ["Si", 0.3333, 0.6667, 0.2305], ["Si", 0.3333, 0.1667, 0.2305], ["Si", 0.5, 0.5, 0.2305], ["Si", 0.6667, 0.8333, 0.2305], ["Si", 0.5, 1.0, 0.2305], ["Si", 0.6667, 0.3333, 0.2305], ["Si", 0.8333, 0.6667, 0.2305], ["Si", 0.8333, 0.1667, 0.2305], ["C", 0.1667, 0.6667, 0.245], ["C", 0.3333, 0.0, 0.245], ["C", 0.1667, 0.1667, 0.245], ["C", 0.3333, 0.5, 0.245], ["C", 0.5, 0.8333, 0.245], ["C", 0.5, 0.3333, 0.245], ["C", 0.6667, 0.6667, 0.245], ["C", 0.8333, 0.0, 0.245], ["C", 0.6667, 0.1667, 0.245], ["C", 0.8333, 0.5, 0.245], ["C", 0.0, 0.8333, 0.245], ["C", 0.0, 0.3333, 0.245], ["H", 0.1667, 0.6667, 0.2695], ["H", 0.3333, 0.0, 0.2695], ["H", 0.1667, 0.1667, 0.2695], ["H", 0.3333, 0.5, 0.2695], ["H", 0.5, 0.8333, 0.2695], ["H", 0.5, 0.3333, 0.2695], ["H", 0.6667, 0.6667, 0.2695], ["H", 0.8333, 0.0, 0.2695], ["H", 0.6667, 0.1667, 0.2695], ["H", 0.8333, 0.5, 0.2695], ["H", 0.0, 0.8333, 0.2695], ["H", 0.0, 0.3333, 0.2695], ["O", 0.3973, 0.5111, 0.7755], ["O", 0.5538, 0.7513, 0.905], ["Sc", 0.9365, 0.9919, 0.8818], ["Sc", 0.5747, 0.5061, 0.7614], ["O", 0.9594, 0.3269, 0.7136], ["Sc", 0.0551, 0.4433, 0.8305], ["O", 0.1664, 0.3265, 0.9615], ["Zr", 0.2093, 0.3103, 0.7651], ["O", 0.3401, 0.5247, 0.7154], ["O", 0.361, 0.2547, 0.8408], ["O", 0.5158, 0.6027, 0.8437], ["Zr", 0.3861, 0.8938, 0.6978], ["O", 0.5076, 0.851, 0.8475], ["O", 0.8294, 0.1672, 0.6641], ["O", 0.7795, 0.9465, 0.7877], ["O", 0.8371, 0.1697, 0.9626], ["O", 0.1624, 0.3446, 0.6666], ["O", 0.4973, 0.8194, 0.7259], ["O", 0.9974, 0.6531, 0.9085], ["Sc", 0.9661, 0.156, 0.6959], ["O", 0.2987, 0.9916, 0.7254], ["O", 0.8246, 0.6769, 0.9614], ["O", 0.8555, 0.2449, 0.8403], ["O", 0.5123, 0.8142, 0.7862], ["O", 0.6661, 0.522, 0.8984], ["Sc", 0.156, 0.0073, 0.6932], ["O", 0.1213, 0.9278, 0.8952], ["Sc", 0.4692, 0.1844, 0.7498], ["Sc", 0.2514, 0.1129, 0.8733], ["Zr", 0.513, 0.4275, 0.8623], ["O", 0.0114, 0.991, 0.9623], ["O", 0.8491, 0.1026, 0.8992], ["O", 0.8351, 0.6679, 0.6657], ["Sc", 0.4074, 0.9154, 0.816], ["O", 0.9432, 0.6239, 0.7561], ["O", 0.2577, 0.773, 0.7821], ["O", 0.9159, 0.4635, 0.802], ["Sc", 0.7397, 0.2585, 0.6924], ["Sc", 0.1501, 0.7686, 0.8708], ["O", 0.2979, 0.7463, 0.9041], ["O", 0.5648, 0.117, 0.8401], ["O", 0.96, 0.6626, 0.8479], ["Zr", 0.6332, 0.7893, 0.8193], ["O", 0.0498, 0.1045, 0.779], ["Sc", 0.1305, 0.6069, 0.9332], ["Sc", 0.1883, 0.0597, 0.8091], ["O", 0.1558, 0.193, 0.7197], ["O", 0.8044, 0.2078, 0.7763], ["Sc", 0.1382, 0.807, 0.7516], ["Zr", 0.5624, 0.1964, 0.9286], ["Sc", 0.6584, 0.6663, 0.9295], ["Zr", 0.4782, 0.839, 0.934], ["Zr", 0.8934, 0.6453, 0.8041], ["O", 0.3435, 0.6912, 0.6674], ["Zr", 0.6557, 0.0059, 0.7563], ["Sc", 0.3444, 0.3493, 0.6938], ["Sc", 0.921, 0.4128, 0.7535], ["O", 0.6934, 0.4293, 0.8415], ["Zr", 0.8429, 0.6323, 0.7095], ["O", 0.3195, 0.1754, 0.6664], ["Sc", 0.1505, 0.5111, 0.6944], ["O", 0.3232, 0.6738, 0.9623], ["O", 0.6375, 0.817, 0.9617], ["O", 0.4247, 0.2393, 0.902], ["O", 0.8228, 0.0161, 0.7287], ["O", 0.5371, 0.0145, 0.9054], ["O", 0.352, 0.1835, 0.9605], ["O", 0.2566, 0.9488, 0.8401], ["O", 0.2098, 0.6266, 0.8484], ["O", 0.9977, 0.4734, 0.964], ["O", 0.8408, 0.8234, 0.9095], ["Sc", 0.9111, 0.9272, 0.7562], ["O", 0.5053, 0.0152, 0.9625], ["O", 0.6845, 0.6604, 0.7272], ["O", 0.4667, 0.3518, 0.7286], ["O", 0.3197, 0.1989, 0.7775], ["O", 0.5074, 0.0118, 0.6636], ["O", 0.2108, 0.7019, 0.7211], ["O", 0.1376, 0.4679, 0.7583], ["O", 0.0664, 0.0697, 0.8437], ["O", 0.5224, 0.0722, 0.7828], ["O", 0.6358, 0.3658, 0.7768], ["O", 0.131, 0.1836, 0.9073], ["Zr", 0.3344, 0.6571, 0.7569], ["O", 0.5892, 0.1048, 0.7227], ["Sc", 0.5399, 0.686, 0.6945], ["Zr", 0.6815, 0.0735, 0.8699], ["O", 0.6609, 0.8301, 0.6649], ["O", 0.999, 0.851, 0.7224], ["O", 0.0078, 0.5139, 0.6654], ["O", 0.0371, 0.8566, 0.7889], ["O", 0.6597, 0.334, 0.6634], ["Zr", 0.0059, 0.8339, 0.9344], ["Sc", 0.3856, 0.6508, 0.8736], ["Sc", 0.9313, 0.1238, 0.8146], ["O", 0.7818, 0.9571, 0.8475], ["O", 0.6648, 0.3301, 0.9626], ["O", 0.1193, 0.3264, 0.8091], ["O", 0.4966, 0.5116, 0.6657], ["O", 0.7862, 0.4299, 0.7197], ["O", 0.1497, 0.8048, 0.9623], ["Sc", 0.8231, 0.4962, 0.8829], ["O", 0.7183, 0.6657, 0.796], ["O", 0.3792, 0.4651, 0.895], ["O", 0.0669, 0.4333, 0.9057], ["Zr", 0.6937, 0.2706, 0.81], ["Zr", 0.3208, 0.3257, 0.9307], ["Zr", 0.9863, 0.2544, 0.9287], ["O", 0.1946, 0.8649, 0.6675], ["O", 0.4891, 0.4952, 0.9599], ["O", 0.7257, 0.2827, 0.8977], ["O", 0.0051, 0.0185, 0.6661]]}, "structure_after_r2scan": {"lattice_angstrom": [[9.228, 5.328, 0.0], [-9.228, 5.328, 0.0], [0.0, 0.0, 43.688]], "sites_fractional": [["Si", 0.0001, 0.504, 0.6283], ["Si", 0.172, 0.8388, 0.6287], ["Si", 0.0004, 0.0034, 0.6279], ["Si", 0.166, 0.3367, 0.6279], ["Si", 0.3365, 0.6737, 0.6282], ["Si", 0.3329, 0.1699, 0.6279], ["Si", 0.5017, 0.5037, 0.6274], ["Si", 0.6669, 0.8351, 0.6277], ["Si", 0.5034, 0.005, 0.6261], ["Si", 0.6665, 0.336, 0.6268], ["Si", 0.8341, 0.668, 0.6279], ["Si", 0.8331, 0.1674, 0.6266], ["C", 0.1685, 0.6708, 0.614], ["C", 0.3351, 0.0046, 0.6132], ["C", 0.1667, 0.1701, 0.6134], ["C", 0.3339, 0.5042, 0.614], ["C", 0.5015, 0.8366, 0.6128], ["C", 0.499, 0.3358, 0.6134], ["C", 0.6682, 0.6689, 0.6132], ["C", 0.8341, 0.0009, 0.6132], ["C", 0.6686, 0.17, 0.6123], ["C", 0.8344, 0.5029, 0.6131], ["C", 0.0027, 0.8365, 0.6146], ["C", 0.0004, 0.3364, 0.6134], ["Si", 0.167, 0.6675, 0.5702], ["Si", 0.3333, 0.0007, 0.5699], ["Si", 0.1665, 0.1673, 0.57], ["Si", 0.3332, 0.5007, 0.5702], ["Si", 0.5, 0.8334, 0.5697], ["Si", 0.4995, 0.3335, 0.5699], ["Si", 0.6669, 0.6667, 0.5699], ["Si", 0.8334, 0.9998, 0.5698], ["Si", 0.6671, 0.1671, 0.5694], ["Si", 0.8336, 0.5004, 0.5699], ["Si", 0.0007, 0.8337, 0.5704], ["Si", 0.0001, 0.3339, 0.57], ["C", 0.1667, 0.5, 0.5554], ["C", 0.3333, 0.8333, 0.5554], ["C", 0.1667, 1.0, 0.5554], ["C", 0.3333, 0.3333, 0.5554], ["C", 0.5, 0.6667, 0.5554], ["C", 0.5, 0.1667, 0.5554], ["C", 0.6667, 0.5, 0.5554], ["C", 0.8333, 0.8333, 0.5554], ["C", 0.6667, 1.0, 0.5554], ["C", 0.8333, 0.3333, 0.5554], ["C", 0.0, 0.6667, 0.5554], ["C", 0.0, 0.1667, 0.5554], ["Si", 0.1667, 0.5, 0.512], ["Si", 0.3333, 0.8333, 0.512], ["Si", 0.1667, 1.0, 0.512], ["Si", 0.3333, 0.3333, 0.512], ["Si", 0.5, 0.6667, 0.512], ["Si", 0.5, 0.1667, 0.512], ["Si", 0.6667, 0.5, 0.512], ["Si", 0.8333, 0.8333, 0.512], ["Si", 0.6667, 1.0, 0.512], ["Si", 0.8333, 0.3333, 0.512], ["Si", 0.0, 0.6667, 0.512], ["Si", 0.0, 0.1667, 0.512], ["C", 0.1667, 0.6667, 0.4976], ["C", 0.3333, 0.0, 0.4976], ["C", 0.1667, 0.1667, 0.4976], ["C", 0.3333, 0.5, 0.4976], ["C", 0.5, 0.8333, 0.4976], ["C", 0.5, 0.3333, 0.4976], ["C", 0.6667, 0.6667, 0.4976], ["C", 0.8333, 0.0, 0.4976], ["C", 0.6667, 0.1667, 0.4976], ["C", 0.8333, 0.5, 0.4976], ["C", 0.0, 0.8333, 0.4976], ["C", 0.0, 0.3333, 0.4976], ["Si", 0.1667, 0.6667, 0.4544], ["Si", 0.3333, 0.0, 0.4544], ["Si", 0.1667, 0.1667, 0.4544], ["Si", 0.3333, 0.5, 0.4544], ["Si", 0.5, 0.8333, 0.4544], ["Si", 0.5, 0.3333, 0.4544], ["Si", 0.6667, 0.6667, 0.4544], ["Si", 0.8333, 0.0, 0.4544], ["Si", 0.6667, 0.1667, 0.4544], ["Si", 0.8333, 0.5, 0.4544], ["Si", 0.0, 0.8333, 0.4544], ["Si", 0.0, 0.3333, 0.4544], ["C", 1.0, 0.5, 0.4401], ["C", 0.1667, 0.8333, 0.4401], ["C", 0.0, 0.0, 0.4401], ["C", 0.1667, 0.3333, 0.4401], ["C", 0.3333, 0.6667, 0.4401], ["C", 0.3333, 0.1667, 0.4401], ["C", 0.5, 0.5, 0.4401], ["C", 0.6667, 0.8333, 0.4401], ["C", 0.5, 1.0, 0.4401], ["C", 0.6667, 0.3333, 0.4401], ["C", 0.8333, 0.6667, 0.4401], ["C", 0.8333, 0.1667, 0.4401], ["Si", 1.0, 0.5, 0.3967], ["Si", 0.1667, 0.8333, 0.3967], ["Si", 0.0, 0.0, 0.3967], ["Si", 0.1667, 0.3333, 0.3967], ["Si", 0.3333, 0.6667, 0.3967], ["Si", 0.3333, 0.1667, 0.3967], ["Si", 0.5, 0.5, 0.3967], ["Si", 0.6667, 0.8333, 0.3967], ["Si", 0.5, 1.0, 0.3967], ["Si", 0.6667, 0.3333, 0.3967], ["Si", 0.8333, 0.6667, 0.3967], ["Si", 0.8333, 0.1667, 0.3967], ["C", 0.1667, 0.6667, 0.3823], ["C", 0.3333, 0.0, 0.3823], ["C", 0.1667, 0.1667, 0.3823], ["C", 0.3333, 0.5, 0.3823], ["C", 0.5, 0.8333, 0.3823], ["C", 0.5, 0.3333, 0.3823], ["C", 0.6667, 0.6667, 0.3823], ["C", 0.8333, 0.0, 0.3823], ["C", 0.6667, 0.1667, 0.3823], ["C", 0.8333, 0.5, 0.3823], ["C", 0.0, 0.8333, 0.3823], ["C", 0.0, 0.3333, 0.3823], ["H", 0.1667, 0.6667, 0.3578], ["H", 0.3333, 0.0, 0.3578], ["H", 0.1667, 0.1667, 0.3578], ["H", 0.3333, 0.5, 0.3578], ["H", 0.5, 0.8333, 0.3578], ["H", 0.5, 0.3333, 0.3578], ["H", 0.6667, 0.6667, 0.3578], ["H", 0.8333, 0.0, 0.3578], ["H", 0.6667, 0.1667, 0.3578], ["H", 0.8333, 0.5, 0.3578], ["H", 0.0, 0.8333, 0.3578], ["H", 0.0, 0.3333, 0.3578], ["Si", 0.9966, 0.4922, 0.001], ["Si", 0.1644, 0.8249, 0.0], ["Si", 0.0001, 0.9948, 0.9989], ["Si", 0.1644, 0.3286, 0.0], ["Si", 0.3294, 0.663, 0.0004], ["Si", 0.3346, 0.1645, 0.9991], ["Si", 0.4976, 0.4954, 0.9988], ["Si", 0.6622, 0.8279, 0.9991], ["Si", 0.5005, 0.0005, 0.0004], ["Si", 0.6667, 0.3312, 0.0], ["Si", 0.8306, 0.6631, 0.9997], ["Si", 0.8324, 0.1632, 0.9994], ["C", 0.1641, 0.661, 0.015], ["C", 0.3312, 0.9964, 0.0134], ["C", 0.1666, 0.1632, 0.0135], ["C", 0.3318, 0.4967, 0.0134], ["C", 0.4977, 0.8313, 0.014], ["C", 0.4995, 0.3313, 0.014], ["C", 0.6634, 0.6624, 0.0136], ["C", 0.8317, 0.9949, 0.013], ["C", 0.6671, 0.1651, 0.0144], ["C", 0.8318, 0.4979, 0.0141], ["C", 0.999, 0.8289, 0.0141], ["C", 0.9989, 0.3273, 0.0149], ["Si", 0.1662, 0.6657, 0.0578], ["Si", 0.3327, 0.9994, 0.0572], ["Si", 0.1665, 0.1659, 0.0572], ["Si", 0.333, 0.4992, 0.0573], ["Si", 0.4996, 0.8332, 0.0574], ["Si", 0.4999, 0.3332, 0.0573], ["Si", 0.6659, 0.6656, 0.0572], ["Si", 0.833, 0.9989, 0.0569], ["Si", 0.667, 0.1664, 0.0575], ["Si", 0.8329, 0.4998, 0.0574], ["Si", 0.9997, 0.8324, 0.0574], ["Si", 0.9999, 0.3319, 0.0577], ["C", 0.1667, 0.5, 0.0719], ["C", 0.3333, 0.8333, 0.0719], ["C", 0.1667, 1.0, 0.0719], ["C", 0.3333, 0.3333, 0.0719], ["C", 0.5, 0.6667, 0.0719], ["C", 0.5, 0.1667, 0.0719], ["C", 0.6667, 0.5, 0.0719], ["C", 0.8333, 0.8333, 0.0719], ["C", 0.6667, 1.0, 0.0719], ["C", 0.8333, 0.3333, 0.0719], ["C", 0.0, 0.6667, 0.0719], ["C", 0.0, 0.1667, 0.0719], ["Si", 0.1667, 0.5, 0.1153], ["Si", 0.3333, 0.8333, 0.1153], ["Si", 0.1667, 1.0, 0.1153], ["Si", 0.3333, 0.3333, 0.1153], ["Si", 0.5, 0.6667, 0.1153], ["Si", 0.5, 0.1667, 0.1153], ["Si", 0.6667, 0.5, 0.1153], ["Si", 0.8333, 0.8333, 0.1153], ["Si", 0.6667, 1.0, 0.1153], ["Si", 0.8333, 0.3333, 0.1153], ["Si", 0.0, 0.6667, 0.1153], ["Si", 0.0, 0.1667, 0.1153], ["C", 0.1667, 0.6667, 0.1297], ["C", 0.3333, 0.0, 0.1297], ["C", 0.1667, 0.1667, 0.1297], ["C", 0.3333, 0.5, 0.1297], ["C", 0.5, 0.8333, 0.1297], ["C", 0.5, 0.3333, 0.1297], ["C", 0.6667, 0.6667, 0.1297], ["C", 0.8333, 0.0, 0.1297], ["C", 0.6667, 0.1667, 0.1297], ["C", 0.8333, 0.5, 0.1297], ["C", 0.0, 0.8333, 0.1297], ["C", 0.0, 0.3333, 0.1297], ["Si", 0.1667, 0.6667, 0.1729], ["Si", 0.3333, 0.0, 0.1729], ["Si", 0.1667, 0.1667, 0.1729], ["Si", 0.3333, 0.5, 0.1729], ["Si", 0.5, 0.8333, 0.1729], ["Si", 0.5, 0.3333, 0.1729], ["Si", 0.6667, 0.6667, 0.1729], ["Si", 0.8333, 0.0, 0.1729], ["Si", 0.6667, 0.1667, 0.1729], ["Si", 0.8333, 0.5, 0.1729], ["Si", 0.0, 0.8333, 0.1729], ["Si", 0.0, 0.3333, 0.1729], ["C", 1.0, 0.5, 0.1872], ["C", 0.1667, 0.8333, 0.1872], ["C", 0.0, 0.0, 0.1872], ["C", 0.1667, 0.3333, 0.1872], ["C", 0.3333, 0.6667, 0.1872], ["C", 0.3333, 0.1667, 0.1872], ["C", 0.5, 0.5, 0.1872], ["C", 0.6667, 0.8333, 0.1872], ["C", 0.5, 1.0, 0.1872], ["C", 0.6667, 0.3333, 0.1872], ["C", 0.8333, 0.6667, 0.1872], ["C", 0.8333, 0.1667, 0.1872], ["Si", 1.0, 0.5, 0.2305], ["Si", 0.1667, 0.8333, 0.2305], ["Si", 0.0, 0.0, 0.2305], ["Si", 0.1667, 0.3333, 0.2305], ["Si", 0.3333, 0.6667, 0.2305], ["Si", 0.3333, 0.1667, 0.2305], ["Si", 0.5, 0.5, 0.2305], ["Si", 0.6667, 0.8333, 0.2305], ["Si", 0.5, 1.0, 0.2305], ["Si", 0.6667, 0.3333, 0.2305], ["Si", 0.8333, 0.6667, 0.2305], ["Si", 0.8333, 0.1667, 0.2305], ["C", 0.1667, 0.6667, 0.245], ["C", 0.3333, 0.0, 0.245], ["C", 0.1667, 0.1667, 0.245], ["C", 0.3333, 0.5, 0.245], ["C", 0.5, 0.8333, 0.245], ["C", 0.5, 0.3333, 0.245], ["C", 0.6667, 0.6667, 0.245], ["C", 0.8333, 0.0, 0.245], ["C", 0.6667, 0.1667, 0.245], ["C", 0.8333, 0.5, 0.245], ["C", 0.0, 0.8333, 0.245], ["C", 0.0, 0.3333, 0.245], ["H", 0.1667, 0.6667, 0.2695], ["H", 0.3333, 0.0, 0.2695], ["H", 0.1667, 0.1667, 0.2695], ["H", 0.3333, 0.5, 0.2695], ["H", 0.5, 0.8333, 0.2695], ["H", 0.5, 0.3333, 0.2695], ["H", 0.6667, 0.6667, 0.2695], ["H", 0.8333, 0.0, 0.2695], ["H", 0.6667, 0.1667, 0.2695], ["H", 0.8333, 0.5, 0.2695], ["H", 0.0, 0.8333, 0.2695], ["H", 0.0, 0.3333, 0.2695], ["O", 0.4014, 0.4953, 0.7742], ["O", 0.5551, 0.7386, 0.9054], ["Sc", 0.9355, 0.9696, 0.8812], ["Sc", 0.5808, 0.4925, 0.7604], ["O", 0.9594, 0.3162, 0.7132], ["Sc", 0.0545, 0.4261, 0.8315], ["O", 0.1674, 0.3227, 0.9613], ["Zr", 0.2101, 0.2936, 0.7656], ["O", 0.3451, 0.5198, 0.7143], ["O", 0.363, 0.2365, 0.8416], ["O", 0.5212, 0.5854, 0.8434], ["Zr", 0.3838, 0.8771, 0.6963], ["O", 0.51, 0.833, 0.8472], ["O", 0.8303, 0.1614, 0.6642], ["O", 0.7795, 0.9372, 0.7884], ["O", 0.8375, 0.1662, 0.9621], ["O", 0.1651, 0.3404, 0.6663], ["O", 0.4981, 0.8091, 0.7254], ["O", 0.002, 0.6432, 0.9088], ["Sc", 0.9623, 0.1413, 0.6964], ["O", 0.3021, 0.979, 0.7245], ["O", 0.8262, 0.6704, 0.9618], ["O", 0.8569, 0.2261, 0.8402], ["O", 0.513, 0.7946, 0.7857], ["O", 0.6685, 0.5067, 0.8992], ["Sc", 0.1587, 0.0004, 0.6933], ["O", 0.1177, 0.9138, 0.8947], ["Sc", 0.4711, 0.1699, 0.7497], ["Sc", 0.2523, 0.1032, 0.8753], ["Zr", 0.5166, 0.4114, 0.8629], ["O", 0.0081, 0.9856, 0.9616], ["O", 0.8509, 0.0827, 0.8988], ["O", 0.834, 0.6657, 0.6654], ["Sc", 0.4086, 0.8966, 0.8159], ["O", 0.9488, 0.612, 0.7567], ["O", 0.2596, 0.7564, 0.7818], ["O", 0.9191, 0.4484, 0.8022], ["Sc", 0.7408, 0.2526, 0.6924], ["Sc", 0.1535, 0.7542, 0.8713], ["O", 0.3002, 0.7325, 0.9039], ["O", 0.5679, 0.098, 0.8396], ["O", 0.9638, 0.6437, 0.848], ["Zr", 0.6341, 0.7717, 0.8188], ["O", 0.0503, 0.0876, 0.7792], ["Sc", 0.1319, 0.5923, 0.9334], ["Sc", 0.1948, 0.0455, 0.8103], ["O", 0.1578, 0.1857, 0.7193], ["O", 0.804, 0.1974, 0.7753], ["Sc", 0.144, 0.7962, 0.7514], ["Zr", 0.5711, 0.1873, 0.9289], ["Sc", 0.6596, 0.654, 0.9301], ["Zr", 0.4807, 0.8293, 0.9343], ["Zr", 0.9024, 0.6341, 0.8038], ["O", 0.3408, 0.6861, 0.6668], ["Zr", 0.6562, 0.9937, 0.756], ["Sc", 0.3467, 0.3426, 0.6935], ["Sc", 0.9245, 0.3998, 0.7537], ["O", 0.6953, 0.4107, 0.8424], ["Zr", 0.8513, 0.624, 0.7082], ["O", 0.3194, 0.1695, 0.666], ["Sc", 0.1502, 0.4998, 0.6938], ["O", 0.3235, 0.6673, 0.9625], ["O", 0.6391, 0.8108, 0.9616], ["O", 0.4283, 0.2267, 0.9029], ["O", 0.8244, 0.9985, 0.7293], ["O", 0.5399, 0.002, 0.905], ["O", 0.3482, 0.1758, 0.9613], ["O", 0.2591, 0.9309, 0.8403], ["O", 0.2125, 0.6104, 0.8488], ["O", 0.9943, 0.4766, 0.9645], ["O", 0.8407, 0.804, 0.9091], ["Sc", 0.907, 0.906, 0.7579], ["O", 0.507, 0.0078, 0.9623], ["O", 0.6891, 0.647, 0.7259], ["O", 0.4662, 0.3375, 0.7284], ["O", 0.3193, 0.179, 0.7774], ["O", 0.5057, 0.0073, 0.6637], ["O", 0.2082, 0.6869, 0.7209], ["O", 0.141, 0.4505, 0.7577], ["O", 0.0691, 0.057, 0.8439], ["O", 0.5209, 0.0543, 0.7826], ["O", 0.6338, 0.3495, 0.7774], ["O", 0.1369, 0.1736, 0.9075], ["Zr", 0.3367, 0.6411, 0.7562], ["O", 0.597, 0.0985, 0.7231], ["Sc", 0.55, 0.6793, 0.6946], ["Zr", 0.6828, 0.0538, 0.8697], ["O", 0.6589, 0.8268, 0.6648], ["O", 0.0027, 0.8403, 0.7228], ["O", 0.0053, 0.5087, 0.6657], ["O", 0.045, 0.8449, 0.7893], ["O", 0.6632, 0.3323, 0.6636], ["Zr", 0.0077, 0.8242, 0.9353], ["Sc", 0.3893, 0.6353, 0.8738], ["Sc", 0.9362, 0.1078, 0.8154], ["O", 0.7835, 0.9367, 0.8474], ["O", 0.6621, 0.3251, 0.9626], ["O", 0.1209, 0.3125, 0.8093], ["O", 0.4974, 0.506, 0.6654], ["O", 0.7883, 0.4217, 0.7204], ["O", 0.1557, 0.8051, 0.9623], ["Sc", 0.8275, 0.4832, 0.8838], ["O", 0.7307, 0.6606, 0.7942], ["O", 0.3825, 0.4512, 0.8948], ["O", 0.0632, 0.4162, 0.906], ["Zr", 0.6955, 0.2553, 0.8101], ["Zr", 0.3248, 0.3167, 0.932], ["Zr", 0.9861, 0.2354, 0.9282], ["O", 0.1927, 0.8575, 0.667], ["O", 0.4895, 0.4894, 0.9603], ["O", 0.7325, 0.2693, 0.8981], ["O", 0.007, 0.0126, 0.666]]}, "definitions": "The barrier for holes is the channel's valence edge less the insulator's, and that for electrons is the insulator's conduction edge less the channel's. By our own rule, the glass's valence edge passes over one filled level for every 20 anions, which in oxides usually puts it 0.2 to 0.7 eV under the highest, and with nitrogen can put it further. Its conduction edge passes over up to as many empty levels that are spread over fewer than ten atoms.", "run_times": ["r²SCAN and HSE06 on the channel's crystal (8 atoms): 8 s on 16 vCPUs (Intel Xeon).", "melt, quench and vibrations of the glass with PET-MAD, 6 runs (108 atoms): 1,836 to 2,384 s each on 4 vCPUs (AMD EPYC).", "r²SCAN relaxation of the glass in the DFT code, 6 runs (108 atoms): 117 to 609 s each on 16 vCPUs (AMD EPYC, Intel Xeon).", "levels of the glass in the DFT code, once with HSE06 and twice with dielectric-dependent PBE0, 6 runs (108 atoms): 247 to 283 s each on 16 vCPUs (AMD EPYC).", "melt and quench of the insulator on the channel with PET-MAD, 10 runs (280 atoms): 888 to 2,321 s each on 16 vCPUs (AMD EPYC, Intel Xeon).", "r²SCAN relaxation of the stack in the DFT code, 10 runs (376 atoms): 186 to 505 s each on 16 vCPUs (AMD EPYC, Intel Xeon)."]}